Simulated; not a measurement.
{"material": "amorphous SiO₂/largely crystalline HfO₂ with an oxide layer of 50% Lu and 50% Ti", "family": "dipole layers between amorphous silica and largely crystalline hafnia", "design": {"dopant": "Lu", "codopant": "Ti", "share": 50}, "added_cations_1e14_per_cm2": {"Lu": 3.63, "Ti": 3.63}, "method": "Learned potentials made this structure. NEP89 quenched the two films, and PET-MAD relaxed them, and then, with every mass set to 25 u, melted the middle of the stack at 5000 K, held it at 3200 K for 4.5 ps, cooled it to 1400 K in 9 ps and then to 100 K, and relaxed it. r²SCAN at 500 eV (PAW, Γ point, dipole correction) then relaxed it for up to 12 steps, towards 0.12 eV/Å. Atoms tagged 0 stayed where the potentials put them, and those tagged 2 moved as one body. The undoped stacks' and crystalline oxides' values were calculated beforehand in the DFT code, with the same PAW files. A threshold shift is the vacuum step of a blank, which is the same stack with a layer of HfO₂, less this stack's.", "check_against_measurements": "This method missed its check: for six elements, differences between mean shifts were 0.32 V off, where 0.25 was allowed and predicting no change gives 0.44. That supports a large change's direction, and not its size. The other quantities are unchecked. No measured shift was compared for Lu. Measured with Ti alone, in other stacks: about +0.25 V for 1 nm of its oxide (Maeng et al., Applied Physics Letters 96, 082905, 2010).", "limits": "There is no silicon channel, gate metal or fixed charge, and the layer was put at the interface by hand. The potentials have no explicit long-range electrostatics. PET-MAD's energies favour large dipoles more than r²SCAN's do, so it probably exaggerates differences between layers. The slab's free faces can set its gap. The melt's height is fixed by an assumed volume for each oxide, which the added thickness mostly repeats.", "note": "This is one small glass. Its step scatters from glass to glass by 0.6 to 1.2 V, depending on the layer, so only the mean of many is a prediction. A state's shares are as the DFT code divides it among the atoms, and another division would give other shares.", "zero_of_the_shifts": "The blank only adds HfO₂ to HfO₂, which should shift nothing, yet its vacuum step lies 0.26 ± 0.05 V from that of the stack with no layer, for an unknown cause. So the zero of these shifts is unsure by about that much, and those from the blank were mostly more negative than the measured ones. This layer's mean shift is negative from the blank and positive from the stack with no layer, so the calculation doesn't show which way it moves a threshold.", "threshold_shift_of_all_cells_V": {"mean": -0.128, "standard_error": 0.069, "cells": 127, "mean_from_the_stack_with_no_layer": 0.135}, "r2SCAN": {"vacuum_step_hafnia_less_silica_eV": -2.203, "slab_gap_eV": 3.007, "highest_filled_state_shares": {"Si": 0.01, "O": 0.94, "Hf": 0.03, "Lu": 0.02, "Ti": 0.0}, "lowest_empty_state_shares": {"Si": 0.0, "O": 0.21, "Hf": 0.05, "Lu": 0.01, "Ti": 0.73}, "threshold_shift_V": 0.12, "largest_force_left_eV_per_angstrom": 0.092, "dopants": {"Lu": {"effective_coordination_number": 4.9, "oxygen_bond_angstrom": 2.179, "share_of_its_oxygens_on_Si": 0.47, "share_of_its_oxygens_on_Hf": 0.58}, "Ti": {"effective_coordination_number": 4.76, "oxygen_bond_angstrom": 1.902, "share_of_its_oxygens_on_Si": 0.17, "share_of_its_oxygens_on_Hf": 0.72}}, "Si_O_Si_bridges": 42, "oxygens_on_one_Si": 12, "O_O_bonds": 0}, "structure_from_the_learned_potentials": {"cell_angstrom": [10.5, 10.5, 29.0], "elements": "Si Si Si O O Si O Si O O O O O Si O Si O Si O O O Si O O Si O O O O O Si Si Si O Si Si O Si O O O O Si O Si O O O O O Si Si O O O Si Si O O O Si O O Si O O O O O O O O Hf O O O Hf O O O O O O O O O O O Hf Hf O O O O Hf O Hf Hf Hf Hf Hf O O O O Hf O Hf O Hf Hf O O O O Hf O O Hf O Hf Hf Hf O O Hf Hf O Hf Hf O O O O Hf O O O O O O O O O Lu O O Ti O O O Ti O O Lu Lu O O O Lu Ti Ti O O O O", "tags": "1000001001111010101000100000111111001100000110100011111111101111011010001222122122122221111112211121212112121222112111222112211122122121112212211111111111111111111111", "positions_angstrom": [[4.568, 6.403, 12.007], [4.351, 6.326, 8.922], [2.448, 8.462, 8.073], [2.838, 4.144, 6.233], [7.627, 9.33, 5.375], [5.653, 1.527, 7.822], [5.253, 0.664, 9.111], [7.677, 0.293, 6.07], [6.146, 0.677, 6.503], [4.236, 5.121, 12.946], [8.408, 10.474, 14.141], [3.957, 6.273, 10.503], [4.038, 7.732, 12.76], [7.079, 5.138, 6.175], [7.751, 8.96, 12.013], [1.261, 4.443, 6.483], [2.056, 3.706, 10.451], [0.442, 7.311, 6.424], [4.161, 9.724, 11.024], [1.574, 8.473, 6.69], [0.241, 3.421, 5.682], [9.214, 2.897, 5.998], [8.711, 6.536, 12.373], [8.537, 1.519, 5.339], [8.112, 7.9, 6.005], [5.745, 7.101, 8.764], [7.882, 7.853, 7.626], [10.353, 6.924, 7.874], [9.971, 3.648, 10.244], [10.087, 8.704, 12.996], [0.22, 7.334, 9.442], [9.104, 8.065, 11.921], [7.505, 5.822, 11.519], [0.672, 5.962, 10.17], [7.291, 6.694, 8.615], [4.309, 4.074, 6.911], [6.155, 6.617, 11.933], [7.176, 9.87, 13.214], [3.362, 9.729, 8.421], [4.557, 2.524, 7.224], [8.149, 4.062, 5.614], [8.451, 0.153, 7.487], [8.473, 1.536, 8.356], [9.691, 8.119, 10.409], [3.882, 0.079, 9.684], [7.405, 5.312, 7.767], [1.449, 8.37, 9.335], [3.285, 7.091, 7.987], [7.002, 2.208, 8.426], [9.685, 7.836, 5.571], [3.554, 9.235, 12.44], [9.767, 2.188, 10.935], [7.918, 6.314, 10.016], [4.599, 8.276, 16.2], [0.721, 1.591, 11.291], [0.976, 9.221, 13.617], [2.207, 2.203, 11.063], [9.002, 1.257, 9.852], [1.96, 9.242, 12.312], [4.376, 4.826, 8.346], [4.182, 4.737, 14.544], [7.229, 4.279, 11.664], [3.016, 2.097, 12.433], [0.8, 4.422, 9.708], [0.984, 4.418, 8.102], [2.887, 1.306, 9.916], [6.445, 8.979, 14.461], [9.368, 2.627, 7.596], [0.978, 0.279, 14.136], [7.318, 6.586, 5.441], [1.026, 5.926, 5.845], [5.529, 4.662, 5.986], [1.395, 9.64, 19.4], [3.811, 6.486, 21.839], [6.298, 1.24, 23.598], [3.811, 9.986, 21.84], [6.587, 3.048, 19.518], [6.341, 6.486, 21.641], [1.094, 6.482, 21.662], [2.211, 8.731, 17.677], [6.297, 4.737, 23.595], [3.499, 1.232, 23.658], [5.14, 1.422, 19.876], [8.738, 8.234, 23.661], [1.053, 4.733, 23.618], [6.298, 8.242, 23.591], [9.068, 2.979, 21.846], [7.857, 2.935, 17.805], [6.42, 10.152, 19.567], [2.681, 1.723, 14.36], [5.308, 8.233, 20.019], [10.48, 4.754, 19.971], [5.176, 4.726, 19.934], [6.34, 9.993, 21.637], [2.35, 6.483, 23.241], [10.469, 1.322, 20.015], [6.877, 6.633, 19.621], [6.733, 3.627, 16.143], [10.185, 1.231, 22.141], [9.188, 1.296, 18.37], [7.591, 9.984, 23.226], [2.519, 4.64, 19.944], [1.095, 9.984, 21.66], [2.389, 0.956, 19.17], [10.403, 3.002, 18.041], [2.35, 2.982, 23.241], [8.592, 6.731, 18.482], [10.182, 4.731, 22.144], [7.748, 4.729, 19.634], [7.591, 6.484, 23.228], [2.35, 9.983, 23.242], [9.067, 9.982, 21.844], [10.495, 8.067, 19.861], [3.143, 6.221, 18.094], [6.342, 2.982, 21.638], [1.27, 2.911, 19.514], [5.796, 6.781, 17.945], [4.853, 10.027, 18.226], [7.59, 2.98, 23.227], [3.498, 8.233, 23.658], [4.929, 4.736, 22.122], [4.08, 8.105, 18.348], [9.254, 4.805, 18.145], [1.095, 2.977, 21.659], [3.813, 2.984, 21.842], [1.383, 6.408, 19.541], [3.964, 1.408, 18.0], [4.304, 3.112, 14.719], [4.928, 8.237, 22.12], [4.93, 1.236, 22.121], [3.018, 5.472, 15.327], [1.054, 8.235, 23.618], [8.737, 4.73, 23.659], [1.157, 2.776, 14.749], [10.184, 8.234, 22.143], [0.477, 6.008, 17.703], [7.763, 8.536, 19.824], [3.905, 10.155, 13.773], [1.054, 1.235, 23.618], [8.74, 1.23, 23.66], [6.198, 0.515, 16.016], [9.068, 6.483, 21.849], [3.497, 4.735, 23.656], [7.758, 10.19, 18.008], [6.606, 7.04, 15.959], [3.552, 0.754, 16.116], [5.275, 3.191, 17.813], [4.819, 9.904, 15.411], [1.394, 8.208, 14.762], [7.928, 5.168, 16.505], [2.78, 3.136, 18.039], [8.96, 8.565, 18.385], [7.678, 2.837, 14.668], [8.994, 2.166, 12.353], [9.861, 1.731, 14.389], [1.871, 6.931, 16.238], [9.156, 0.971, 16.309], [10.256, 9.948, 18.213], [7.701, 1.348, 19.828], [6.942, 2.552, 12.734], [3.814, 4.587, 18.635], [7.871, 10.186, 15.947], [5.657, 5.194, 15.23], [8.305, 8.392, 16.48], [2.636, 8.078, 19.968], [6.303, 0.572, 12.66]]}, "structure_after_r2SCAN": {"cell_angstrom": [10.5, 10.5, 29.0], "elements": "Si Si Si O O Si O Si O O O O O Si O Si O Si O O O Si O O Si O O O O O Si Si Si O Si Si O Si O O O O Si O Si O O O O O Si Si O O O Si Si O O O Si O O Si O O O O O O O O Hf O O O Hf O O O O O O O O O O O Hf Hf O O O O Hf O Hf Hf Hf Hf Hf O O O O Hf O Hf O Hf Hf O O O O Hf O O Hf O Hf Hf Hf O O Hf Hf O Hf Hf O O O O Hf O O O O O O O O O Lu O O Ti O O O Ti O O Lu Lu O O O Lu Ti Ti O O O O", "tags": "1000001001111010101000100000111111001100000110100011111111101111011010001222122122122221111112211121212112121222112111222112211122122121112212211111111111111111111111", "positions_angstrom": [[4.541, 6.496, 11.983], [4.351, 6.326, 8.922], [2.448, 8.462, 8.073], [2.838, 4.144, 6.233], [7.627, 9.33, 5.375], [5.653, 1.527, 7.822], [5.217, 0.71, 9.122], [7.677, 0.293, 6.07], [6.146, 0.677, 6.503], [4.224, 5.215, 12.922], [8.389, 10.631, 14.062], [3.933, 6.305, 10.493], [3.966, 7.805, 12.74], [7.079, 5.138, 6.175], [7.742, 9.082, 11.955], [1.261, 4.443, 6.483], [2.029, 3.738, 10.441], [0.442, 7.311, 6.424], [4.177, 9.765, 11.005], [1.574, 8.473, 6.69], [0.241, 3.421, 5.682], [9.214, 2.897, 5.998], [8.67, 6.662, 12.392], [8.537, 1.519, 5.339], [8.112, 7.9, 6.005], [5.745, 7.101, 8.764], [7.882, 7.853, 7.626], [10.353, 6.924, 7.874], [9.934, 3.683, 10.2], [10.063, 8.838, 12.956], [0.211, 7.355, 9.434], [9.089, 8.17, 11.89], [7.476, 5.94, 11.528], [0.642, 5.986, 10.178], [7.291, 6.694, 8.615], [4.309, 4.074, 6.911], [6.124, 6.753, 11.912], [7.16, 9.984, 13.154], [3.362, 9.729, 8.421], [4.557, 2.524, 7.224], [8.149, 4.062, 5.614], [8.451, 0.153, 7.487], [8.473, 1.536, 8.356], [9.684, 8.169, 10.385], [3.847, 0.107, 9.671], [7.405, 5.312, 7.767], [1.453, 8.373, 9.336], [3.285, 7.091, 7.987], [7.002, 2.208, 8.426], [9.685, 7.836, 5.571], [3.525, 9.317, 12.406], [9.728, 2.24, 10.91], [7.928, 6.354, 10.02], [4.563, 8.443, 16.133], [0.676, 1.687, 11.371], [0.957, 9.377, 13.543], [2.174, 2.241, 11.052], [9.029, 1.247, 9.841], [1.937, 9.39, 12.24], [4.376, 4.826, 8.346], [4.189, 4.86, 14.518], [7.169, 4.405, 11.681], [3.037, 2.169, 12.394], [0.776, 4.453, 9.697], [0.984, 4.418, 8.102], [2.796, 1.29, 9.913], [6.436, 9.095, 14.4], [9.368, 2.627, 7.596], [0.958, 0.423, 14.082], [7.318, 6.586, 5.441], [1.026, 5.926, 5.845], [5.529, 4.662, 5.986], [1.43, 9.89, 19.297], [3.86, 6.742, 21.744], [6.348, 1.496, 23.503], [3.86, 10.242, 21.746], [6.633, 3.282, 19.428], [6.39, 6.743, 21.547], [1.143, 6.738, 21.568], [2.231, 8.96, 17.609], [6.347, 4.994, 23.501], [3.548, 1.488, 23.564], [5.179, 1.663, 19.781], [8.787, 8.49, 23.567], [1.102, 4.989, 23.524], [6.347, 8.499, 23.497], [9.117, 3.235, 21.752], [7.905, 3.166, 17.719], [6.471, 10.395, 19.476], [2.661, 1.852, 14.315], [5.357, 8.475, 19.938], [10.523, 5.006, 19.881], [5.217, 4.959, 19.84], [6.389, 10.249, 21.543], [2.399, 6.74, 23.147], [10.516, 1.573, 19.916], [6.933, 6.878, 19.534], [6.783, 3.851, 16.091], [10.235, 1.487, 22.047], [9.227, 1.538, 18.269], [7.64, 10.24, 23.131], [2.556, 4.895, 19.867], [1.144, 10.24, 21.566], [2.432, 1.194, 19.074], [10.445, 3.252, 17.948], [2.399, 3.238, 23.147], [8.663, 6.971, 18.434], [10.232, 4.987, 22.049], [7.784, 4.966, 19.531], [7.64, 6.74, 23.134], [2.399, 10.24, 23.148], [9.116, 10.238, 21.75], [10.539, 8.318, 19.777], [3.188, 6.472, 18.04], [6.392, 3.238, 21.544], [1.302, 3.16, 19.418], [5.852, 7.035, 17.87], [4.907, 10.259, 18.133], [7.64, 3.237, 23.133], [3.547, 8.49, 23.563], [4.978, 4.992, 22.028], [4.121, 8.352, 18.285], [9.299, 5.055, 18.045], [1.144, 3.234, 21.565], [3.863, 3.241, 21.748], [1.421, 6.668, 19.456], [4.004, 1.638, 17.915], [4.302, 3.238, 14.68], [4.977, 8.493, 22.025], [4.98, 1.492, 22.027], [3.029, 5.582, 15.318], [1.103, 8.491, 23.524], [8.786, 4.987, 23.565], [1.155, 2.926, 14.681], [10.233, 8.49, 22.049], [0.527, 6.246, 17.624], [7.808, 8.788, 19.742], [3.876, 10.252, 13.731], [1.104, 1.491, 23.524], [8.79, 1.486, 23.566], [6.206, 0.683, 15.907], [9.117, 6.739, 21.755], [3.546, 4.991, 23.562], [7.793, 10.437, 17.924], [6.612, 7.249, 15.853], [3.554, 0.923, 16.06], [5.324, 3.396, 17.713], [4.798, 10.071, 15.347], [1.415, 8.372, 14.677], [7.963, 5.421, 16.425], [2.826, 3.375, 17.972], [8.996, 8.803, 18.297], [7.674, 3.023, 14.612], [8.887, 2.266, 12.287], [9.846, 1.907, 14.272], [1.953, 7.14, 16.167], [9.175, 1.191, 16.213], [10.285, 10.188, 18.119], [7.748, 1.591, 19.747], [6.835, 2.67, 12.721], [3.841, 4.83, 18.562], [7.882, 10.396, 15.874], [5.654, 5.365, 15.181], [8.301, 8.611, 16.426], [2.686, 8.341, 19.898], [6.245, 0.664, 12.628]]}, "run_times": ["melt and quench of 2 cells with the learned potential PET-MAD, 64 runs (166 atoms): 2,174 to 5,168 s each on 4 vCPUs (AMD EPYC, Intel Xeon).", "r²SCAN relaxation, 128 runs (166 atoms): 127 to 1,199 s each on 16 vCPUs (AMD EPYC, Intel Xeon).", "HSE06 single point, 3 runs (166 atoms): 508 to 997 s each on 16 vCPUs (AMD EPYC, Intel Xeon)."]}